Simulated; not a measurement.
{"formula": "NaCuTiTeSe2", "space_group": "P2_1/m", "property": "electric field gradients and quadrupole couplings", "method": {"name": "r²SCAN", "program": "dft", "known_error": "In our tests on 74 crystals, none a known magnet or with a U, 83 quadrupole couplings lay typically 10% from the measured ones, but small ones can be far off, and in four salts with nearly degenerate d orbitals Fe's Mössbauer splittings were mostly 1.6 to 3 times too large."}, "notes": ["The gradients are for atoms at rest. Vzz is the tensor's principal value of largest size. A coupling is the size of eQVzz/h, for the isotope's tabulated quadrupole moment Q (Stone, IAEA, INDC(NDS)-0833, 2021). A site's number counts its element's sites in the structure's order.", "Spin–orbit coupling is left out, which can move the gradients at and beside Te. In our tests it moved some heavy elements' by next to nothing, and Bi's in Bi₂Se₃ by over half.", "The gradients are those of the magnetic state, whose order, uneven filling of the orbitals or slight distortion can give a site a gradient or an asymmetry that the structure's symmetry forbids. Where it makes a site's atoms differ, the largest is given. An NQR line leaves out the hyperfine field of that order, which would split it."], "caution": "Some of these results are doubtful; see the notes after them.", "structure": {"cell": {"a": 8.011, "b": 3.751, "c": 9.367, "beta": 108}, "sites": [["Na", "2e", 0.2038, 0.25, 0.2235], ["Cu", "2e", 0.0774, 0.25, 0.5954], ["Ti", "2e", 0.6793, 0.25, 0.1595], ["Te", "2e", 0.7321, 0.25, 0.4655], ["Se", "2e", 0.106, 0.25, 0.8575], ["Se", "2e", 0.556, 0.25, 0.8648]], "relaxed_in": "r²SCAN", "starting_structure": "a calculated one from the Open Quantum Materials Database"}, "values": {"sites": {"Na": {"Vzz_1e21_V_per_m2": 0.44, "asymmetry": 0.19, "isotope": "23Na", "quadrupole_coupling_size_MHz": 1.11, "highest_NQR_line_MHz": 0.56}, "Cu": {"Vzz_1e21_V_per_m2": -0.48, "asymmetry": 0.32, "Vzz_axis": "towards a neighbouring Se", "isotope": "63Cu", "quadrupole_coupling_size_MHz": 2.57, "highest_NQR_line_MHz": 1.31}, "Ti": {"Vzz_1e21_V_per_m2": -1.72, "asymmetry": 0.3, "isotope": "49Ti", "quadrupole_coupling_size_MHz": 10.3, "highest_NQR_line_MHz": 2.18}, "Te": {"Vzz_1e21_V_per_m2": -16.3, "asymmetry": 0.01}, "Se1": {"Vzz_1e21_V_per_m2": 6.83, "asymmetry": 0.68}, "Se2": {"Vzz_1e21_V_per_m2": -3.59, "asymmetry": 0.65}}}, "ground_state": {"method": "r²SCAN", "program": "dft", "energy_above_hull_meV_per_atom": 0, "magnetic_order": "antiferromagnetic", "kind_of_order_is_decided_in_this_method": false}, "notes_on_the_results": {"notes": ["At Cu, a coarser mesh of k-points changes the gradient by 8%.", "By Löwdin's projections, Cu's d orbitals hold 9.76 electrons, and dxy + dx²−y² − (dxz + dyz)/2 − dz² is +0.01, with z along the axis of Vzz. These counts move charge from anions to cations, so they compare only between sites with like neighbours, and to about 0.03 electron. A positive imbalance makes Vzz more positive, but uneven p orbitals, which aren't counted, often outweigh it.", "At Na, Ti, Te, Se1 and Se2, a coarser mesh of k-points may change the gradient by up to a quarter, or by 0.04 × 10²¹ V/m² where it is small.", "The remaining notes are on the crystal's structure and ground state.", "The magnetic order is undecided, since the lowest states are too close to rank with confidence. DFT often gives a metal weak moments that the real one lacks, so this one's may not be real.", "The ground state's bands, in r²SCAN, touch or overlap only slightly, and that functional can close a real gap."]}, "run_times": {"this_property": ["r²SCAN single point with electric field gradients, 2 runs (24 atoms, spin-polarised): 2.2 min (168 k-points) and 4.3 min (396 k-points) on 16 vCPUs (Intel Xeon).", "r²SCAN single point (24 atoms, 168 k-points, spin-polarised): 2.9 min on 16 vCPUs (Intel Xeon).", "Together these used 2.5 vCPU-hours."]}}